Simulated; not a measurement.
{"formula": "LiSr2Al(CN2)4", "space_group": "C2/c", "property": "large polarons", "method": {"name": "r²SCAN, by Fröhlich's model and Feynman's solution of it, from the band masses, the Born charges and the vibrations at Γ", "program": "dft", "known_error": "In our tests on six simple semiconductors and halides, the electrons' coupling lay within 20% of the value that follows from measurements in five (listed by Devreese, arXiv:cond-mat/0004497) and was half of it in CuCl (whose measured phonon we took from memory), and holes, edges of d or f bands and compounds of Pb, Bi or Po weren't tested."}, "notes": ["Masses are in electron masses, at the polar phonons' energy from each band edge, and α is the Fröhlich coupling. The model leaves out short-range forces, which can trap a carrier whatever its α.", "The remaining notes are on the crystal's structure and ground state.", "The gap in r²SCAN is typically 20 to 30% too narrow, by our tests."], "caution": "Some of these results are doubtful; see the notes after them.", "values": {"electron_frohlich_coupling": 4.61, "electron_polaron_binding_meV": 183, "electron_polaron_mass_m_e": 3.4, "hole_frohlich_coupling": 7.5, "hole_polaron_binding_meV": null, "hole_polaron_mass_m_e": null, "mean_longitudinal_polar_phonon_meV": 36}, "structure": {"cell": {"a": 7.242, "b": 19.869, "c": 7.246, "beta": 119.51}, "sites": [["Li", "4e", 0, 0.1315, 0.25], ["Sr", "4e", 0, 0.6262, 0.25], ["Sr", "4e", 0, 0.8745, 0.25], ["Al", "4e", 0, 0.3669, 0.25], ["C", "8f", 0.1253, 0.2511, 0.1241], ["C", "8f", 0.233, 0.4774, 0.4813], ["N", "8f", 0.1203, 0.3136, 0.1287], ["N", "8f", 0.134, 0.1907, 0.1157], ["N", "8f", 0.219, 0.4145, 0.4678], ["N", "8f", 0.2514, 0.4626, -0.0009]], "relaxed_in": "r²SCAN", "starting_structure": "a calculated one from the Materials Cloud three-dimensional crystals database, as copied in the data set Massive Atomic Diversity"}, "ground_state": {"method": "r²SCAN", "program": "dft", "energy_above_hull_meV_per_atom": 7, "magnetic_order": "none"}, "notes_on_the_results": {"notes": ["ε∞ is 3.06 and ε₀ is 11.3, and 1/ε∞ − 1/ε₀, as a mean over directions, is 0.237. The longitudinal polar modes that screen most lie between 10 and 91 meV. One mean stands for them only roughly.", "Electrons: the conductivity mass is 0.82, and α uses ⟨√m⟩² = 0.87. Summed over the polar modes, α is 4.61, and with a mean phonon of 37 meV the length √(ħ/2mω) is 10.9 Å. The polaron is bound by 183 meV, and its mass is 3.4. With the band's anisotropy, the coupling is taken to add to the polaron's mass as α = 5.10 would in a round band. By direction and band, the masses run from about 0.54 to 1.7 or more, so one mass stands for them only roughly.", "Holes: the conductivity mass is 1.9, and α uses ⟨√m⟩² = 2.1. Summed over the polar modes, α is 7.50, and with a mean phonon of 36 meV the length √(ħ/2mω) is 7.1 Å. The polaron is bound by 319 meV, and its mass is 51. By direction and band, the masses run from about 1.2 to 4.0 or more, so one mass stands for them only roughly. The polaron's binding and mass count as no value, since so strongly coupled a carrier may well trap itself and hop, which a large polaron's model doesn't describe.", "The lowest vibration at Γ, at 12 cm⁻¹, is too near zero to tell whether the crystal would distort."]}, "run_times": {"this_property": ["r²SCAN DFPT Γ-point phonons, permittivity and Born charges with their ground state (32 atoms, 24 k-points, further k-points of its own for the field's response): 1.8 min on 16 vCPUs (Intel Xeon).", "r²SCAN single point with band energies, 2 runs (32 atoms, 24 k-points): 15 s (bands at 105 k-points) and 52 s (bands at 197 k-points) on 16 vCPUs.", "r²SCAN single point with band energies (32 atoms, 24 k-points, bands at 1 k-point): 17 s on 4 vCPUs (Intel Xeon).", "Together these used 48 vCPU-minutes."]}}